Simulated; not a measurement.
{"formula": "Y3ZnGa2", "space_group": "P-3m1", "property": "electric field gradients and quadrupole couplings", "method": {"name": "r²SCAN", "program": "dft", "known_error": "In our tests on 74 crystals, 83 quadrupole couplings of various elements lay typically 10% from the measured ones, and within 25% four times in five, though small ones can be far off."}, "caution": "Some of these results are doubtful; see the notes after them.", "values": {"sites": null}, "structure": {"cell": {"a": 5.037, "c": 12.349}, "sites": [["Y", "2c", 0, 0, 0.25], ["Y", "2d", "1/3", "2/3", 0.0822], ["Y", "2d", "1/3", "2/3", 0.5824], ["Zn", "2d", "1/3", "2/3", 0.8322], ["Ga", "1a", 0, 0, 0], ["Ga", "1b", 0, 0, 0.5], ["Ga", "2d", "1/3", "2/3", 0.3274]], "relaxed_in": "r²SCAN", "starting_structure": "a calculated one from the Alexandria database"}, "ground_state": {"method": "r²SCAN", "program": "dft", "energy_above_hull_meV_per_atom": 56, "magnetic_order": "none"}, "notes_on_the_results": {"notes": ["The gradients are for atoms at rest. Vzz is the tensor's principal value of largest size, in 10²¹ V/m², and η its asymmetry. C_Q is the size of eQVzz/h, for ⁶⁹Ga, which has spin 3/2 and Q = +171 mb (Stone, IAEA, INDC(NDS)-0833, 2021). A site's number counts its element's sites in the structure's order. None is given as a value, since a gradient at Ga didn't settle.", "At Ga1, Vzz = +0.160 along c (towards a neighbouring Y) and η = 0, so ⁶⁹Ga has C_Q = 0.662 MHz and its NQR line at 0.331 MHz. A coarser mesh of k-points changes it by 21%.", "The gradient at Ga2 didn't settle, since its Vzz of about −0.23 changes by 0.11 on a coarser mesh of k-points.", "At Ga3, Vzz = +0.34 along c (towards a neighbouring Y) and η = 0, so ⁶⁹Ga has C_Q = 1.40 MHz and its NQR line at 0.700 MHz.", "By Löwdin's projections, Ga1's p orbital along the axis of Vzz holds 0.92 electrons, and the two across it 0.93 each on average; Ga3's p orbital along the axis of Vzz holds 0.85 electrons, and the two across it 0.86 each on average. These counts move charge from anions to cations, so they compare only between sites with like neighbours, and to about 0.03 electron. In our tests an imbalance of under 0.2 electron followed the gradient poorly.", "Vzz at other sites: Y1 −0.05, Y2 +0.23, Y3 −0.02, Zn +0.06.", "At another element's site that isn't called unsure, a coarser mesh of k-points may change the gradient by up to a quarter, or by 0.04 × 10²¹ V/m² where it is small."]}, "run_times": {"this_property": ["r²SCAN single point with electric field gradients (12 atoms, 882 k-points): 16 s on 16 vCPUs (AMD EPYC).", "r²SCAN single point with electric field gradients (12 atoms, 400 k-points): 35 s on 4 vCPUs (Intel Xeon).", "r²SCAN single point (12 atoms, 400 k-points): 28 s on 4 vCPUs (AMD EPYC).", "Together these used 8.5 vCPU-minutes."]}}